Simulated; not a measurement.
{"stack_from_the_bottom_up": "Mo(110) | 7 atomic planes of N-terminated rock-salt TaN(111) | Mo(110)", "subject": "The electrical resistance and the adhesion of a thin crystalline layer between two conductors, as at the floor of a via in a chip's wiring.", "series": ["Conductors on both sides of 7 atomic planes of N-terminated rock-salt TaN(111) (what changes is the conductor, and with it the match of the lattices)", "Liners between two crystals of Mo(110) (what changes is the liner, which is one sheet, a film of about 1 nm, or a few such films)"], "method": {"structure": "Plane-wave PAW r²SCAN in our DFT code, at 0 K, with a smooth cutoff centred on 510 eV and no spin–orbit coupling. The slab has 95 atoms and 42 Å², with vacuum beyond it and a dipole correction. Its crystals share one plane lattice, at which each bulk was relaxed along the normal. Each lead's outer planes keep that bulk's spacing, and the upper ones move as one block. The rest was relaxed with 20 k-points in the plane and 0.2 eV of Gaussian smearing, without spin.", "search": "The search had two stages. In the first, the learned potentials PET-MAD-XS and PET-MAD tried 450 relaxations and short anneals. Those varied each crystal's translation and twin, and the number of each lead's atoms at its face (by whole formula units), which come from or go to its bulk. They kept only unmixed forms whose crystals stayed near their sites beneath their outermost atoms, of which r²SCAN relaxed 3. But this face of TaN can rebuild, so in the second stage it relaxed 9 starts that were made by a fixed rule. Under a perfect face of the conductor, one Ta atom of the outer plane, or about a third, two thirds or all of them, were lifted 1.9 Å, through the N plane. In another start that N plane was slipped sideways. Each was done at both of the film's faces. One more Ta was lifted in the first stage's lowest form, and in the second's for as long as that gained. A face that then had several out was tried with one fewer and with none. A slip that ended low was tried with the first stage's other counts of atoms too. On the relaxations' k-points the second stage's lowest ended within 0.01 J/m² of the first's, and the lowest on finer k-points is given. Each of those starts had one translation and twin, so a lower form may well exist, and no barrier to rebuilding was calculated. The faces' cuts, their orientation and the repeat were chosen, and no deeper mixing or reaction was tried.", "resistance": "Landauer transmission at zero bias between two semi-infinite perfect crystals, from plane-wave PAW DFT in our DFT code, in r²SCAN, PBEsol and LAK (the meta-GGA of Lebeda, Aschebrock and Kümmel), all on one structure. The junction's potential comes from a slab of 155 atoms, with about 15 Å or more of each crystal, k-points that span 38 Å or more, a Gaussian smearing of 0.1 eV and no search for lower electronic states. Each crystal's potential comes from a bulk run of its own. The plane waves fade out smoothly around 510 eV in r²SCAN, 480 eV in PBEsol and 570 eV in LAK. The conductance per area, G, is averaged over the electrons' energies at 300 K, with the atoms at rest, and is summed over 110 inequivalent k-points in r²SCAN, on a fixed mesh of 18×12. With G₁ and G₂ the perfect crystals' ballistic conductances, the specific resistance is 1/G − (1/G₁ + 1/G₂)/2, a formula that takes the arriving electrons' directions to be randomised. 1 fΩ m² is 10⁻¹⁵ Ω m².", "adhesion": "The work of adhesion parts two materials. A bare lead is left with a perfect, pure face, for which any atoms come from or go to its bulk, and a film stays on its other side. Each half keeps the stack's plane lattice, and was shaken and relaxed by r²SCAN, with no search for reconstructions. The energies are single points with 40 k-points and 0.15 eV of smearing, extrapolated to none, each with a search for lower electronic states, which tries other magnetic orders in r²SCAN only. PBEsol and RPBE use r²SCAN's structures, scaled evenly to their own mean volume of the two leads."}, "checks_and_errors": {"resistance": "This method missed its lab check. On sharp joins of 27 pairs of elemental metals, the main method differed from the resistances measured in cold, mostly sputtered multilayers by a factor of 1.8 on average, with 16 too high, and several off by over threefold. A magnet counted by a quarter of the sum of its two spins' resistances. Without the 4 pairs that mix most in those samples the mean factor was 1.6. Where two pairs' measurements differ by over 75%, it ordered them rightly 83% of the time. Through a layer of h-BN it was many orders of magnitude under the one measurement, whose transferred sheet may not have been in clean contact. We found no usable measurement for a conducting liner, a residue or a compound's join. As a second code, SIESTA with TBtrans repeated 88 of our smaller junctions in PBEsol, on the same structures and by the same formula. Of those, 53 had a liner or residue, and 81 were drawn at random. It gave no result on 2 more. It hadn't finished 2 more. Our DFT code's whole resistance differed from SIESTA's by a median 1.9%, and by at most 17%.", "adhesion": "Works of adhesion missed our lab check, on 12 similar pairs, nearly all with Cu. Clean cells at 0 K differed from the measurements, most of which were made hot, by 99% of their size on average (10 too high).", "our_tests_of_these_stacks": "In 12 stacks, longer leads with refined k-points moved the resistance by under 4%, but by 9% through graphene. In eight, denser k-points moved the work by under 1%. Relaxing 4 Å more of each lead moved the work by up to 3%, and the resistance by up to 4% in six joins and by 5, 9 and 21% through three crystalline films. In 11 such stacks drawn at random, a search of twice the effort from another seed found a form over 0.01 J/m² lower once, by 0.08 J/m². The match matters more: Mo(001) | TiN(001) | Mo(001) had about three times the resistance and twice the adhesion with Mo[100] along TiN[110], atom for atom, as with their cube axes aligned, at 8:9 cells.", "limits": "The film has no vacancies or grain boundaries, and its atoms are at rest, so it lacks a real film's own resistivity, and its resistance needn't rise with its thickness. A real liner is often amorphous, off its formula or oxidised. A small repeat has no widely spaced misfit dislocations, and fixes the crystals' orientation and strain. Against most of our conductors the main method rebuilds this face of TaN, which can raise the resistance severalfold or more, while PBEsol often prefers it whole. A real interface needn't reach its lowest form, so the values are only a rough guide to one."}, "layers_in_r²SCAN": {"lower Mo": {"crystal": "bcc", "surface_cells": 6, "principal_strains_in_the_plane_percent": [0.2, -0.4], "strain_along_the_normal_percent": 0.1}, "TaN": {"crystal": "rock salt", "surface_cells": 5, "principal_strains_in_the_plane_percent": [0.9, -0.5], "height_from_its_lowest_atom_to_its_highest_A": 7.81, "mean_and_largest_distance_of_an_atom_from_its_crystal's_site_A": [0.26, 0.48], "least_angle_between_its_closest_rows_of_metal_atoms_and_those_of_the_crystal_below_deg": 19}, "upper Mo": {"crystal": "bcc", "surface_cells": 6, "principal_strains_in_the_plane_percent": [0.2, -0.4], "strain_along_the_normal_percent": 0.1, "least_angle_between_its_closest_rows_of_metal_atoms_and_those_of_the_crystal_below_deg": 19}, "atoms_added_to_the_lower_and_the_upper_lead's_perfect_face": [0, 0]}, "resistance": {"by_method": {"r²SCAN": {"specific_resistance_fOhm_m2": 3.17, "conductance_per_fOhm_m2": 0.2485, "perfect_crystal's_ballistic_conductance_per_fOhm_m2": 1.17, "percent_of_channels_reflected": 78.8, "change_in_the_resistance_on_every_other_k_point_percent": 0.2}, "PBEsol": {"specific_resistance_fOhm_m2": 2.84, "conductance_per_fOhm_m2": 0.2734, "perfect_crystal's_ballistic_conductance_per_fOhm_m2": 1.22, "percent_of_channels_reflected": 77.6, "change_in_the_resistance_on_every_other_k_point_percent": 0.2}, "LAK": {"specific_resistance_fOhm_m2": 3.47, "conductance_per_fOhm_m2": 0.2287, "perfect_crystal's_ballistic_conductance_per_fOhm_m2": 1.11, "percent_of_channels_reflected": 79.4, "change_in_the_resistance_on_every_other_k_point_percent": -0.6}}, "range_across_methods_as_percent_of_their_mean": 20.0, "what_it_adds_to_a_via_of_10_by_10_nm_in_r²SCAN_ohm": 31.7}, "adhesion": {"lower Mo | TaN": {"work_of_adhesion_J_m2": {"r²SCAN": 2.5, "PBEsol": 3.02, "RPBE": 1.82}, "work_functions_of_the_parted_faces_in_r²SCAN_eV": {"lower half": 4.53, "upper half": 5.36}}, "TaN | upper Mo": {"work_of_adhesion_J_m2": {"r²SCAN": 2.6, "PBEsol": 3.15, "RPBE": 1.92}, "work_functions_of_the_parted_faces_in_r²SCAN_eV": {"lower half": 5.45, "upper half": 4.53}}}, "with_copper_for_comparison": {"Cu(111) | 7 atomic planes of N-terminated rock-salt TaN(111) | Cu(111)": {"specific_resistance_fOhm_m2": {"r²SCAN": 22.6, "PBEsol": 15.2, "LAK": 30.4}, "least_work_of_adhesion_J_m2": {"r²SCAN": 1.38, "PBEsol": 1.23, "RPBE": 0.7}, "notes": ["Its TaN's face is rebuilt, and its lowest whole form has 5.77 fΩ m² in r²SCAN.", "In r²SCAN a form that is only 0.026 J/m² higher has 0.23 times this resistance, so the value hangs on which of them forms.", "In r²SCAN its transmission changes by a factor of 1.6 within 0.1 eV of the Fermi level, so its resistance may be sensitive to the smearing and the functional."]}}, "bonds_and_charges_in_r²SCAN": {"lower Mo | TaN": {"spacing_of_the_two_first_layers_A": 1.73, "their_ranges_of_heights_A": [0.25, 0.56], "pairs_of_the_two_materials": {"Mo-N": {"shortest_A": 2.05, "within_2.59_A": {"per_nm2": 23.8, "mean_A": 2.18}}, "Mo-Ta": {"shortest_A": 2.72, "within_3.48_A": {"per_nm2": 23.8, "mean_A": 3.13}}}, "atoms_at_the_interface": {"lower Mo": {"Mo": {"atoms": 6, "mean_bader_charge_e": 0.4}}, "TaN": {"N": {"atoms": 5, "mean_bader_charge_e": -1.64}}}}, "TaN | upper Mo": {"spacing_of_the_two_first_layers_A": 1.69, "their_ranges_of_heights_A": [0.43, 0.2], "pairs_of_the_two_materials": {"N-Mo": {"shortest_A": 2.03, "within_2.59_A": {"per_nm2": 26.2, "mean_A": 2.2}}, "Ta-Mo": {"shortest_A": 2.81, "within_3.48_A": {"per_nm2": 26.2, "mean_A": 3.1}}}, "atoms_at_the_interface": {"TaN": {"N": {"atoms": 5, "mean_bader_charge_e": -1.64}}, "upper Mo": {"Mo": {"atoms": 6, "mean_bader_charge_e": 0.41}}}}, "the leads' deeper relaxed planes": {"lower Mo": {"Mo": {"atoms": 12, "mean_bader_charge_e": 0.02}}, "upper Mo": {"Mo": {"atoms": 12, "mean_bader_charge_e": 0.02}}}, "net_bader_charge_e_per_nm2": {"lower Mo": 6.1, "TaN": -12.4, "upper Mo": 6.3}}, "structure": {"about": "The relaxed slab. Its first 12 atoms and its next 12 are perfect crystal, which the lower and the upper lead continue.", "cell_A": [[5.4331, 0.0, 0.0], [-2.7166, 7.7359, 0.0], [0.0, 0.0, 42.0]], "atoms_A": [["Mo", -1.811, 5.157, 8.73], ["Mo", 0.0, 0.0, 8.73], ["Mo", -0.906, 2.579, 8.73], ["Mo", 0.906, 5.157, 8.73], ["Mo", 2.717, 0.0, 8.73], ["Mo", 1.811, 2.579, 8.73], ["Mo", -0.906, 6.447, 6.5], ["Mo", 0.906, 1.289, 6.5], ["Mo", 0.0, 3.868, 6.5], ["Mo", 1.811, 6.447, 6.5], ["Mo", 3.622, 1.289, 6.5], ["Mo", 2.717, 3.868, 6.5], ["Mo", 2.515, 7.412, 32.855], ["Mo", 4.326, 2.255, 32.855], ["Mo", 3.421, 4.833, 32.855], ["Mo", -0.201, 7.412, 32.855], ["Mo", 1.61, 2.255, 32.855], ["Mo", 0.704, 4.833, 32.855], ["Mo", 1.61, 6.122, 35.085], ["Mo", 3.421, 0.965, 35.085], ["Mo", 2.515, 3.544, 35.085], ["Mo", -1.107, 6.122, 35.085], ["Mo", 0.704, 0.965, 35.085], ["Mo", -0.201, 3.544, 35.085], ["Mo", 0.845, 1.279, 15.368], ["Mo", 0.154, 3.904, 15.383], ["Mo", -0.866, 6.506, 15.565], ["Mo", 3.529, 1.297, 15.453], ["Mo", 2.732, 3.874, 15.421], ["Mo", 1.864, 6.455, 15.317], ["Mo", 1.813, 2.566, 13.163], ["Mo", 0.903, 5.164, 13.203], ["Mo", 2.701, 0.003, 13.176], ["Mo", 4.514, 2.579, 13.201], ["Mo", -1.796, 5.139, 13.194], ["Mo", 2.708, 7.714, 13.216], ["Mo", 2.716, 3.869, 10.965], ["Mo", 1.818, 6.448, 10.958], ["Mo", 3.631, 1.289, 10.971], ["Mo", -0.001, 3.866, 10.954], ["Mo", -0.906, 6.454, 10.964], ["Mo", 0.905, 1.301, 10.953], ["N", 0.61, 4.146, 17.367], ["N", 3.315, 2.681, 17.165], ["N", 0.549, 1.298, 17.41], ["N", 0.682, 7.234, 16.949], ["N", 3.107, 5.447, 16.849], ["Ta", -0.461, 5.778, 18.159], ["Ta", 2.419, 4.196, 18.435], ["Ta", -0.449, 2.737, 18.455], ["Ta", 2.429, 0.996, 18.049], ["Ta", 2.563, 7.196, 17.995], ["N", -1.043, 4.342, 19.714], ["N", 1.548, 2.672, 19.639], ["N", 4.115, 0.964, 19.406], ["N", -1.25, 7.418, 19.564], ["N", 1.364, 5.931, 19.41], ["Ta", 3.218, 5.765, 20.673], ["Ta", 0.789, 4.367, 20.932], ["Ta", 3.396, 2.674, 20.846], ["Ta", 0.42, 1.269, 20.76], ["Ta", 0.63, 7.396, 20.872], ["N", 2.67, 4.15, 22.218], ["N", -0.085, 2.797, 22.193], ["N", 2.261, 1.176, 22.009], ["N", 2.544, 7.344, 21.992], ["N", -0.414, 5.908, 21.999], ["Ta", 1.6, 5.784, 23.182], ["Ta", -0.881, 4.349, 23.456], ["Ta", 1.763, 2.593, 23.687], ["Ta", 4.237, 1.153, 23.183], ["Ta", -0.931, 7.374, 23.527], ["N", 1.06, 4.361, 24.655], ["N", 3.707, 2.713, 24.651], ["N", 0.552, 1.077, 24.227], ["N", 0.927, 7.294, 24.485], ["N", 3.365, 5.871, 24.349], ["Mo", 2.441, 3.527, 26.247], ["Mo", 1.682, 6.127, 26.088], ["Mo", 3.407, 0.967, 26.043], ["Mo", -0.279, 3.518, 26.125], ["Mo", -1.199, 6.093, 26.234], ["Mo", 0.783, 0.981, 26.243], ["Mo", 1.617, 2.273, 28.377], ["Mo", 0.697, 4.844, 28.386], ["Mo", -0.175, 7.405, 28.391], ["Mo", 4.32, 2.253, 28.411], ["Mo", 3.419, 4.825, 28.398], ["Mo", 2.499, 7.419, 28.38], ["Mo", 0.703, 0.954, 30.634], ["Mo", -0.198, 3.538, 30.624], ["Mo", -1.114, 6.128, 30.617], ["Mo", 3.414, 0.965, 30.615], ["Mo", 2.508, 3.543, 30.627], ["Mo", 1.609, 6.118, 30.621]]}, "run_times": ["r²SCAN relaxation of a bulk crystal, in our DFT code, 2 runs (1 to 2 atoms): 5 to 6 s each on 8 vCPUs (AMD EPYC).", "r²SCAN relaxation of the bulk crystals on their common plane lattice, in our DFT code (2 atoms): 77 s on 8 vCPUs (AMD EPYC).", "search for the stack's forms with the learned potentials PET-MAD-XS and PET-MAD, 2 runs (95 atoms): 402 to 892 s each on 16 vCPUs (AMD EPYC).", "r²SCAN relaxation of the stack, in our DFT code (95 atoms): 49 s on one H200.", "r²SCAN relaxation of the stack, in our DFT code, 2 runs (95 atoms): 716 to 1,796 s each on 16 vCPUs (AMD EPYC).", "r²SCAN relaxation of the stack, in our DFT code, 9 runs (95 atoms): 74 to 166 s each on one H100.", "r²SCAN relaxation of the stack, in our DFT code, which ended unfinished (95 atoms): 196 s on one H100.", "r²SCAN single point, in our DFT code, in which at least one calculation stopped for want of memory: 621 s on 16 vCPUs (AMD EPYC).", "r²SCAN single point, in our DFT code (95 atoms): 78 s on one H100.", "r²SCAN relaxation of one of the parted halves, in our DFT code, 2 runs (30 atoms): 55 to 133 s each on 16 vCPUs (AMD EPYC, Intel Xeon Platinum 8375C).", "r²SCAN single point, in our DFT code, 4 runs (30 to 65 atoms): 486 to 1,868 s each on 16 vCPUs (AMD EPYC).", "PBEsol relaxation of a bulk crystal, in our DFT code (1 atoms): 5 s on 8 vCPUs (AMD EPYC).", "PBEsol single point, in our DFT code, 4 runs (30 to 65 atoms): 183 to 1,164 s each on 16 vCPUs (AMD EPYC, Intel Xeon 6975P-C).", "RPBE relaxation of a bulk crystal, in our DFT code (1 atoms): 5 s on 8 vCPUs (AMD EPYC).", "RPBE single point, in our DFT code, 4 runs (30 to 65 atoms): 172 to 1,019 s each on 16 vCPUs (AMD EPYC, Intel Xeon).", "r²SCAN relaxation of one of the parted halves, in our DFT code, 2 runs (65 atoms): 22 to 27 s each on one H100.", "PBEsol single point, in our DFT code, in which at least one calculation stopped for want of memory: 227 s on 16 vCPUs (AMD EPYC).", "PBEsol single point, in our DFT code (95 atoms): 45 s on one H100.", "RPBE single point, in our DFT code, in which at least one calculation stopped for want of memory: 575 s on 16 vCPUs (Intel Xeon).", "RPBE single point, in our DFT code (95 atoms): 46 s on one H100.", "r²SCAN transmission in our DFT code (155 atoms): 70 s on one H100.", "PBEsol transmission in our DFT code (155 atoms): 67 s on one H100.", "LAK transmission in our DFT code (155 atoms): 89 s on one H100."]}